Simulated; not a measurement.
{"formula": "CaV2Ir2", "space_group": "I4/mmm", "property": "electric field gradients and quadrupole couplings", "method": {"name": "r²SCAN", "program": "dft", "known_error": "These runs use the DFT code's usual PAW data, as the ground state did."}, "notes": ["The gradients are for atoms at rest. Vzz is the tensor's principal value of largest size. A coupling is the size of eQVzz/h, for the isotope's tabulated quadrupole moment Q (Stone, IAEA, INDC(NDS)-0833, 2021).", "Spin–orbit coupling is left out, which can move the gradients at and beside Ir. In our tests it moved some heavy elements' by next to nothing, and Bi's in Bi₂Se₃ by over half.", "The gradients are those of the magnetic state, whose order, uneven filling of the orbitals or slight distortion can give a site a gradient or an asymmetry that the structure's symmetry forbids. Where it makes a site's atoms differ, the largest is given. An NQR line leaves out the hyperfine field of that order, which would split it."], "caution": "Some of these results are doubtful; see the notes after them.", "structure": {"cell": {"a": 4.239, "c": 10.127}, "sites": [["Ca", "2a", 0, 0, 0], ["V", "4d", 0, 0.5, 0.25], ["Ir", "4e", 0, 0, 0.3724]], "relaxed_in": "r²SCAN", "starting_structure": "a calculated one from the Alexandria database"}, "values": {"sites": {"Ca": {"Vzz_1e21_V_per_m2": 1.21, "asymmetry": 0.0, "isotope": "43Ca", "quadrupole_coupling_size_MHz": 1.19, "highest_NQR_line_MHz": 0.255}, "V": {"Vzz_1e21_V_per_m2": 2.96, "asymmetry": 0.0, "isotope": "51V", "quadrupole_coupling_size_MHz": 3.73, "highest_NQR_line_MHz": 0.798}, "Ir": {"Vzz_1e21_V_per_m2": -25.6, "asymmetry": 0.0, "Vzz_axis": "along c (towards a neighbouring Ir)", "isotope": "191Ir", "quadrupole_coupling_size_MHz": 504, "highest_NQR_line_MHz": 252}}}, "ground_state": {"method": "r²SCAN", "program": "dft", "energy_above_hull_meV_per_atom": 42, "magnetic_order": "antiferromagnetic"}, "notes_on_the_results": {"notes": ["By Löwdin's projections in the DFT code, Ir's d orbitals hold 7.99 electrons, and dxy + dx²−y² − (dxz + dyz)/2 − dz² is 0.00, with z along the axis of Vzz. These counts move charge from anions to cations, so they compare only between sites with like neighbours, and to about 0.03 electron. A positive imbalance makes Vzz more positive, but uneven p orbitals, which aren't counted, often outweigh it.", "The gradient at Ir is less sure than the known error says.", "At Ca and V, a coarser mesh of k-points may change the gradient by up to a quarter, or by 0.04 × 10²¹ V/m² where it is small.", "The remaining notes are on the crystal's structure and ground state.", "Only some starts reach its moments, and DFT often gives such a metal moments that the real one lacks, so this one's may not be real."]}, "run_times": {"this_property": ["r²SCAN single point with electric field gradients (5 atoms, 4,608 k-points, spin-polarised): 6.2 min on 4 vCPUs (Intel Xeon).", "r²SCAN single point with electric field gradients on a coarser k-mesh as a check (5 atoms, 2,025 k-points, spin-polarised): 1.9 min on 4 vCPUs (Intel Xeon).", "r²SCAN single point (5 atoms, 972 k-points, spin-polarised): 80 s on 4 vCPUs (AMD EPYC).", "Together these used 38 vCPU-minutes."]}}